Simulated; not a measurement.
{"material": "amorphous Hf₀.₆Y₀.₄O₁.₈ on GaN", "family": "amorphous insulators on GaN and silicon carbide", "design": {"channel": "GaN", "host": "Hf", "guest": "Y", "share": 0.4, "nitrogen": 0}, "what": "one periodic stack of amorphous Hf₀.₆Y₀.₄O₁.₈ and GaN(0001), with two interfaces", "formula": "Ga120Hf21Y14H18N120O72", "method": "Quenched from the melt with the learned potential PET-MAD, and partly relaxed in r²SCAN with the channel's inner planes held. The barriers use this stack's line-up, HSE06 edges for the channel, and dielectric-dependent PBE0 edges for the vibrating glass. The channel is two mirrored halves, whose backs are capped with hydrogen and face each other across a gap.", "check_against_measurements": {"summary": "Barriers for holes were compared with 18 photoemission values from three groups, mostly of simple oxides on GaN. A change of insulator within one group's values was 0.63 eV off, against 1.03 eV for predicting no change, but among the metal oxides alone it was hardly better than predicting no change. Barriers for electrons failed the same check (1.6 eV off, no better than no change), and oxynitrides, the interface's own dipole and the other properties are unchecked.", "properties": {"barrier for holes": {"bar": "missed, with an error in a change of 0.63 eV, where 0.5 was allowed and predicting no change gives 1.03", "least_change_taken_as_resolved": "0.65 eV"}}, "failed": {"barrier for electrons": "an error in a change of 1.63 eV, against a bar of 0.50 and 1.60 for predicting no change"}}, "known_limit": "Against 12 measured cases on GaN and SiC, ten of this method's conduction edges were within about 0.8 eV, as often high as low. MgO's was about 3 eV too low, and that of an oxide of Al and Ti 1.5 eV too high. So a change in the barrier for electrons between insulators was no better than predicting none.", "caveats": ["By our own rule, a cell is partly crystallised if its cations' strongest Bragg peak is over half a perfect crystal's. Glassy ones have 0.15 to 0.4 of it, and some lie between.", "The hybrid's gaps of these glasses can miss those of real films by about 2 eV either way. Silica's is 9.9 eV against a measured 8.9 (Afanas'ev and Stesmans, 2000), and MgO's barriers on GaN are 2.3 eV for holes and 0.1 for electrons, against a measured 1.2 and 2.8 (Supardan and colleagues, 2019)."], "against_photoemission": "This very pair wasn't compared. In the check's HfO₂ on GaN, the barrier for holes is 0.31 eV above the median of 2 series of measurements (whose values span 1.3 eV). This design may miss by another amount.", "quench_ps": 13.8, "partly_crystallised": false, "strongest_bragg_peak_of_the_cations": 0.333, "barriers_ev": {"electrons": 2.014, "holes": 1.051}, "r2scan_gap_at_one_k_point_ev": 1.924, "largest_force_left_ev_angstrom": 0.191, "structure_from_learned_potential": {"lattice_angstrom": [[9.567, 5.524, 0.0], [-9.567, 5.524, 0.0], [0.0, 0.0, 44.553]], "sites_fractional": [["Ga", 0.005, 0.4994, 0.6292], ["Ga", 0.17, 0.8302, 0.6299], ["Ga", 0.0011, 0.9947, 0.628], ["Ga", 0.1665, 0.3287, 0.629], ["Ga", 0.3367, 0.6639, 0.6309], ["Ga", 0.3378, 0.1667, 0.6296], ["Ga", 0.5025, 0.4989, 0.6288], ["Ga", 0.6684, 0.8295, 0.6304], ["Ga", 0.5019, 0.9976, 0.6312], ["Ga", 0.6651, 0.331, 0.6296], ["Ga", 0.8379, 0.6632, 0.6295], ["Ga", 0.8362, 0.1619, 0.6313], ["N", 0.1723, 0.6652, 0.6153], ["N", 0.3367, 0.9988, 0.6157], ["N", 0.1687, 0.1627, 0.6151], ["N", 0.3349, 0.4981, 0.6153], ["N", 0.5023, 0.8303, 0.6159], ["N", 0.5016, 0.3331, 0.6148], ["N", 0.6698, 0.6652, 0.6153], ["N", 0.8334, 0.9965, 0.6156], ["N", 0.6697, 0.1643, 0.6166], ["N", 0.8348, 0.4954, 0.6152], ["N", 0.0029, 0.8292, 0.6148], ["N", 0.9996, 0.3287, 0.6155], ["Ga", 0.1678, 0.6667, 0.5717], ["Ga", 0.334, 0.9997, 0.5719], ["Ga", 0.1673, 0.1664, 0.5714], ["Ga", 0.3336, 0.5004, 0.5716], ["Ga", 0.5001, 0.8329, 0.5721], ["Ga", 0.5002, 0.3333, 0.5712], ["Ga", 0.6672, 0.6669, 0.5716], ["Ga", 0.8328, 0.9997, 0.5716], ["Ga", 0.6672, 0.166, 0.5723], ["Ga", 0.8334, 0.4993, 0.5716], ["Ga", 0.0004, 0.8324, 0.5713], ["Ga", 0.9995, 0.3324, 0.5717], ["N", 0.0, 0.5, 0.5571], ["N", 0.1667, 0.8333, 0.5571], ["N", 0.0, 0.0, 0.5571], ["N", 0.1667, 0.3333, 0.5571], ["N", 0.3333, 0.6667, 0.5571], ["N", 0.3333, 0.1667, 0.5571], ["N", 0.5, 0.5, 0.5571], ["N", 0.6667, 0.8333, 0.5571], ["N", 0.5, 0.0, 0.5571], ["N", 0.6667, 0.3333, 0.5571], ["N", 0.8333, 0.6667, 0.5571], ["N", 0.8333, 0.1667, 0.5571], ["Ga", 0.0, 0.5, 0.5132], ["Ga", 0.1667, 0.8333, 0.5132], ["Ga", 0.0, 0.0, 0.5132], ["Ga", 0.1667, 0.3333, 0.5132], ["Ga", 0.3333, 0.6667, 0.5132], ["Ga", 0.3333, 0.1667, 0.5132], ["Ga", 0.5, 0.5, 0.5132], ["Ga", 0.6667, 0.8333, 0.5132], ["Ga", 0.5, 0.0, 0.5132], ["Ga", 0.6667, 0.3333, 0.5132], ["Ga", 0.8333, 0.6667, 0.5132], ["Ga", 0.8333, 0.1667, 0.5132], ["N", 0.1667, 0.6667, 0.4988], ["N", 0.3333, 1.0, 0.4988], ["N", 0.1667, 0.1667, 0.4988], ["N", 0.3333, 0.5, 0.4988], ["N", 0.5, 0.8333, 0.4988], ["N", 0.5, 0.3333, 0.4988], ["N", 0.6667, 0.6667, 0.4988], ["N", 0.8333, 1.0, 0.4988], ["N", 0.6667, 0.1667, 0.4988], ["N", 0.8333, 0.5, 0.4988], ["N", 0.0, 0.8333, 0.4988], ["N", 1.0, 0.3333, 0.4988], ["Ga", 0.1667, 0.6667, 0.4549], ["Ga", 0.3333, 1.0, 0.4549], ["Ga", 0.1667, 0.1667, 0.4549], ["Ga", 0.3333, 0.5, 0.4549], ["Ga", 0.5, 0.8333, 0.4549], ["Ga", 0.5, 0.3333, 0.4549], ["Ga", 0.6667, 0.6667, 0.4549], ["Ga", 0.8333, 1.0, 0.4549], ["Ga", 0.6667, 0.1667, 0.4549], ["Ga", 0.8333, 0.5, 0.4549], ["Ga", 0.0, 0.8333, 0.4549], ["Ga", 1.0, 0.3333, 0.4549], ["N", 0.0, 0.5, 0.4405], ["N", 0.1667, 0.8333, 0.4405], ["N", 0.0, 0.0, 0.4405], ["N", 0.1667, 0.3333, 0.4405], ["N", 0.3333, 0.6667, 0.4405], ["N", 0.3333, 0.1667, 0.4405], ["N", 0.5, 0.5, 0.4405], ["N", 0.6667, 0.8333, 0.4405], ["N", 0.5, 0.0, 0.4405], ["N", 0.6667, 0.3333, 0.4405], ["N", 0.8333, 0.6667, 0.4405], ["N", 0.8333, 0.1667, 0.4405], ["Ga", 0.0, 0.5, 0.3966], ["Ga", 0.1667, 0.8333, 0.3966], ["Ga", 0.0, 0.0, 0.3966], ["Ga", 0.1667, 0.3333, 0.3966], ["Ga", 0.3333, 0.6667, 0.3966], ["Ga", 0.3333, 0.1667, 0.3966], ["Ga", 0.5, 0.5, 0.3966], ["Ga", 0.6667, 0.8333, 0.3966], ["Ga", 0.5, 0.0, 0.3966], ["Ga", 0.6667, 0.3333, 0.3966], ["Ga", 0.8333, 0.6667, 0.3966], ["Ga", 0.8333, 0.1667, 0.3966], ["N", 0.1667, 0.6667, 0.3822], ["N", 0.3333, 1.0, 0.3822], ["N", 0.1667, 0.1667, 0.3822], ["N", 0.3333, 0.5, 0.3822], ["N", 0.5, 0.8333, 0.3822], ["N", 0.5, 0.3333, 0.3822], ["N", 0.6667, 0.6667, 0.3822], ["N", 0.8333, 1.0, 0.3822], ["N", 0.6667, 0.1667, 0.3822], ["N", 0.8333, 0.5, 0.3822], ["N", 0.0, 0.8333, 0.3822], ["N", 1.0, 0.3333, 0.3822], ["H", 0.3333, 1.0, 0.3593], ["H", 0.1667, 0.1667, 0.3593], ["H", 0.3333, 0.5, 0.3593], ["H", 0.5, 0.8333, 0.3593], ["H", 0.6667, 0.6667, 0.3593], ["H", 0.6667, 0.1667, 0.3593], ["H", 0.8333, 0.5, 0.3593], ["H", 0.0, 0.8333, 0.3593], ["H", 1.0, 0.3333, 0.3593], ["Ga", 0.9995, 0.5011, 0.0074], ["Ga", 0.1603, 0.8348, 0.0005], ["Ga", 0.002, 0.003, 0.9988], ["Ga", 0.1642, 0.3323, 0.999], ["Ga", 0.3387, 0.6693, 0.9991], ["Ga", 0.3331, 0.1698, 0.9966], ["Ga", 0.4969, 0.4999, 0.9993], ["Ga", 0.6674, 0.8352, 0.0086], ["Ga", 0.5, 0.0041, 0.9994], ["Ga", 0.6654, 0.3373, 0.9985], ["Ga", 0.8315, 0.6747, 0.0014], ["Ga", 0.8231, 0.157, 0.9986], ["N", 0.1683, 0.6684, 0.0143], ["N", 0.3306, 0.0013, 0.0134], ["N", 0.1676, 0.1684, 0.0139], ["N", 0.33, 0.4999, 0.014], ["N", 0.5016, 0.8388, 0.0155], ["N", 0.4997, 0.3346, 0.014], ["N", 0.6609, 0.6649, 0.0161], ["N", 0.836, 0.0006, 0.0159], ["N", 0.6662, 0.1716, 0.0138], ["N", 0.8329, 0.5051, 0.0139], ["N", 0.9975, 0.8366, 0.0155], ["N", 0.9933, 0.329, 0.0131], ["Ga", 0.1688, 0.6688, 0.0588], ["Ga", 0.3333, 0.0015, 0.0574], ["Ga", 0.1679, 0.1667, 0.0575], ["Ga", 0.3331, 0.4997, 0.0577], ["Ga", 0.4987, 0.8344, 0.0593], ["Ga", 0.4991, 0.3326, 0.0575], ["Ga", 0.6653, 0.6645, 0.0597], ["Ga", 0.8359, 0.0016, 0.0594], ["Ga", 0.6666, 0.1675, 0.0577], ["Ga", 0.8312, 0.5, 0.0588], ["Ga", 0.0, 0.8345, 0.0586], ["Ga", 0.9996, 0.3307, 0.0584], ["N", 0.0, 0.5, 0.0727], ["N", 0.1667, 0.8333, 0.0727], ["N", 0.0, 0.0, 0.0727], ["N", 0.1667, 0.3333, 0.0727], ["N", 0.3333, 0.6667, 0.0727], ["N", 0.3333, 0.1667, 0.0727], ["N", 0.5, 0.5, 0.0727], ["N", 0.6667, 0.8333, 0.0727], ["N", 0.5, 0.0, 0.0727], ["N", 0.6667, 0.3333, 0.0727], ["N", 0.8333, 0.6667, 0.0727], ["N", 0.8333, 0.1667, 0.0727], ["Ga", 0.0, 0.5, 0.1166], ["Ga", 0.1667, 0.8333, 0.1166], ["Ga", 0.0, 0.0, 0.1166], ["Ga", 0.1667, 0.3333, 0.1166], ["Ga", 0.3333, 0.6667, 0.1166], ["Ga", 0.3333, 0.1667, 0.1166], ["Ga", 0.5, 0.5, 0.1166], ["Ga", 0.6667, 0.8333, 0.1166], ["Ga", 0.5, 0.0, 0.1166], ["Ga", 0.6667, 0.3333, 0.1166], ["Ga", 0.8333, 0.6667, 0.1166], ["Ga", 0.8333, 0.1667, 0.1166], ["N", 0.1667, 0.6667, 0.131], ["N", 0.3333, 1.0, 0.131], ["N", 0.1667, 0.1667, 0.131], ["N", 0.3333, 0.5, 0.131], ["N", 0.5, 0.8333, 0.131], ["N", 0.5, 0.3333, 0.131], ["N", 0.6667, 0.6667, 0.131], ["N", 0.8333, 1.0, 0.131], ["N", 0.6667, 0.1667, 0.131], ["N", 0.8333, 0.5, 0.131], ["N", 0.0, 0.8333, 0.131], ["N", 1.0, 0.3333, 0.131], ["Ga", 0.1667, 0.6667, 0.1749], ["Ga", 0.3333, 1.0, 0.1749], ["Ga", 0.1667, 0.1667, 0.1749], ["Ga", 0.3333, 0.5, 0.1749], ["Ga", 0.5, 0.8333, 0.1749], ["Ga", 0.5, 0.3333, 0.1749], ["Ga", 0.6667, 0.6667, 0.1749], ["Ga", 0.8333, 1.0, 0.1749], ["Ga", 0.6667, 0.1667, 0.1749], ["Ga", 0.8333, 0.5, 0.1749], ["Ga", 0.0, 0.8333, 0.1749], ["Ga", 1.0, 0.3333, 0.1749], ["N", 0.0, 0.5, 0.1892], ["N", 0.1667, 0.8333, 0.1892], ["N", 0.0, 0.0, 0.1892], ["N", 0.1667, 0.3333, 0.1892], ["N", 0.3333, 0.6667, 0.1892], ["N", 0.3333, 0.1667, 0.1892], ["N", 0.5, 0.5, 0.1892], ["N", 0.6667, 0.8333, 0.1892], ["N", 0.5, 0.0, 0.1892], ["N", 0.6667, 0.3333, 0.1892], ["N", 0.8333, 0.6667, 0.1892], ["N", 0.8333, 0.1667, 0.1892], ["Ga", 0.0, 0.5, 0.2332], ["Ga", 0.1667, 0.8333, 0.2332], ["Ga", 0.0, 0.0, 0.2332], ["Ga", 0.1667, 0.3333, 0.2332], ["Ga", 0.3333, 0.6667, 0.2332], ["Ga", 0.3333, 0.1667, 0.2332], ["Ga", 0.5, 0.5, 0.2332], ["Ga", 0.6667, 0.8333, 0.2332], ["Ga", 0.5, 0.0, 0.2332], ["Ga", 0.6667, 0.3333, 0.2332], ["Ga", 0.8333, 0.6667, 0.2332], ["Ga", 0.8333, 0.1667, 0.2332], ["N", 0.1667, 0.6667, 0.2475], ["N", 0.3333, 1.0, 0.2475], ["N", 0.1667, 0.1667, 0.2475], ["N", 0.3333, 0.5, 0.2475], ["N", 0.5, 0.8333, 0.2475], ["N", 0.5, 0.3333, 0.2475], ["N", 0.6667, 0.6667, 0.2475], ["N", 0.8333, 1.0, 0.2475], ["N", 0.6667, 0.1667, 0.2475], ["N", 0.8333, 0.5, 0.2475], ["N", 0.0, 0.8333, 0.2475], ["N", 1.0, 0.3333, 0.2475], ["H", 0.3333, 1.0, 0.2704], ["H", 0.1667, 0.1667, 0.2704], ["H", 0.3333, 0.5, 0.2704], ["H", 0.5, 0.8333, 0.2704], ["H", 0.6667, 0.6667, 0.2704], ["H", 0.6667, 0.1667, 0.2704], ["H", 0.8333, 0.5, 0.2704], ["H", 0.0, 0.8333, 0.2704], ["H", 1.0, 0.3333, 0.2704], ["O", 0.7089, 0.626, 0.777], ["Hf", 0.0332, 0.3526, 0.8215], ["Hf", 0.7419, 0.2012, 0.8614], ["O", 0.4939, 0.3659, 0.9097], ["Y", 0.5106, 0.8868, 0.8128], ["O", 0.5213, 0.7195, 0.7852], ["O", 0.355, 0.3265, 0.7206], ["O", 0.9272, 0.5964, 0.791], ["O", 0.8126, 0.8127, 0.7213], ["Y", 0.9691, 0.1467, 0.9289], ["O", 0.7301, 0.656, 0.837], ["O", 0.6976, 0.9289, 0.8387], ["O", 0.6492, 0.3173, 0.6712], ["O", 0.6766, 0.6353, 0.897], ["Y", 0.1235, 0.0945, 0.8614], ["Hf", 0.3205, 0.3558, 0.9306], ["O", 0.0339, 0.7105, 0.8447], ["Hf", 0.4954, 0.2641, 0.7046], ["O", 0.1511, 0.4904, 0.854], ["O", 0.134, 0.8546, 0.7949], ["O", 0.1787, 0.3332, 0.6697], ["Hf", 0.5287, 0.5513, 0.8042], ["O", 0.3178, 0.1072, 0.8438], ["Hf", 0.871, 0.0409, 0.8114], ["O", 0.8684, 0.2272, 0.7912], ["O", 0.447, 0.9897, 0.9033], ["O", 0.7929, 0.093, 0.9602], ["O", 0.0898, 0.2019, 0.8074], ["O", 0.7016, 0.9779, 0.7815], ["Hf", 0.4621, 0.1796, 0.8099], ["O", 0.352, 0.7902, 0.728], ["Y", 0.5925, 0.4531, 0.8665], ["O", 0.9936, 0.9849, 0.6694], ["O", 0.334, 0.5094, 0.9061], ["O", 0.7688, 0.1456, 0.9023], ["O", 0.5457, 0.796, 0.8879], ["Hf", 0.5068, 0.8374, 0.6976], ["O", 0.4663, 0.5856, 0.8443], ["O", 0.6498, 0.4766, 0.723], ["O", 0.3098, 0.1249, 0.7792], ["O", 0.3513, 0.1948, 0.9556], ["Hf", 0.6887, 0.5355, 0.9344], ["Hf", 0.7773, 0.485, 0.7585], ["O", 0.4989, 0.0092, 0.9584], ["Hf", 0.7238, 0.8051, 0.8699], ["O", 0.2111, 0.4988, 0.7265], ["Hf", 0.3228, 0.4623, 0.695], ["Y", 0.5222, 0.1936, 0.9268], ["O", 0.6697, 0.3151, 0.8821], ["O", 0.8763, 0.8922, 0.7835], ["O", 0.512, 0.3739, 0.821], ["O", 0.5053, 0.5055, 0.6713], ["Y", 0.6283, 0.9569, 0.9244], ["O", 0.2179, 0.7013, 0.8951], ["Hf", 0.6968, 0.8167, 0.7561], ["Hf", 0.6918, 0.1523, 0.7652], ["O", 0.3528, 0.6586, 0.6736], ["Y", 0.9969, 0.5594, 0.8789], ["O", 0.1673, 0.8261, 0.6709], ["Hf", 0.284, 0.9319, 0.7588], ["Hf", 0.3273, 0.616, 0.7603], ["O", 0.8493, 0.1565, 0.6742], ["Hf", 0.6831, 0.6412, 0.6958], ["Y", 0.1289, 0.6621, 0.7045], ["O", 0.1295, 0.8173, 0.96], ["O", 0.0122, 0.503, 0.6701], ["O", 0.3694, 0.7054, 0.96], ["O", 0.1348, 0.9389, 0.8917], ["O", 0.3715, 0.08, 0.7247], ["O", 0.8016, 0.6951, 0.9617], ["O", 0.0345, 0.1015, 0.7272], ["O", 0.5073, 0.9768, 0.6718], ["O", 0.0016, 0.0054, 0.9581], ["Hf", 0.9052, 0.7561, 0.8098], ["O", 0.6663, 0.3095, 0.7841], ["O", 0.3517, 0.1705, 0.6709], ["Y", 0.8347, 0.3396, 0.6932], ["O", 0.3184, 0.7679, 0.839], ["O", 0.1529, 0.321, 0.958], ["O", 0.308, 0.7741, 0.7813], ["O", 0.5039, 0.5003, 0.9584], ["Y", 0.9813, 0.8372, 0.928], ["Y", 0.1708, 0.9954, 0.6961], ["O", 0.3566, 0.4542, 0.7783], ["O", 0.9242, 0.5012, 0.7304], ["O", 0.9218, 0.1752, 0.8493], ["O", 0.8249, 0.6487, 0.6702], ["O", 0.5603, 0.093, 0.8369], ["O", 0.6716, 0.2397, 0.7281], ["O", 0.8448, 0.9305, 0.9036], ["O", 0.1465, 0.5133, 0.7906], ["O", 0.5208, 0.6702, 0.7264], ["O", 0.6781, 0.3638, 0.957], ["Hf", 0.3441, 0.6268, 0.8734], ["O", 0.8858, 0.3878, 0.8441], ["Y", 0.2059, 0.2336, 0.7612], ["Y", 0.2931, 0.9189, 0.8674], ["Y", 0.2982, 0.8193, 0.9366], ["O", 0.4935, 0.0384, 0.7804], ["O", 0.887, 0.6013, 0.9146], ["O", 0.933, 0.9209, 0.8406], ["O", 0.6719, 0.8215, 0.6731], ["Hf", 0.8743, 0.0117, 0.6991], ["Hf", 0.137, 0.6818, 0.8091], ["O", 0.1254, 0.8353, 0.7312], ["O", 0.6883, 0.9664, 0.7257], ["O", 0.1647, 0.2168, 0.9023]]}, "structure_after_r2scan": {"lattice_angstrom": [[9.567, 5.524, 0.0], [-9.567, 5.524, 0.0], [0.0, 0.0, 44.553]], "sites_fractional": [["Ga", 0.0049, 0.5001, 0.6297], ["Ga", 0.1683, 0.8329, 0.6296], ["Ga", 0.9986, 0.994, 0.6273], ["Ga", 0.166, 0.3291, 0.6287], ["Ga", 0.3366, 0.6637, 0.6295], ["Ga", 0.3357, 0.1659, 0.6281], ["Ga", 0.5017, 0.4973, 0.6289], ["Ga", 0.6672, 0.8288, 0.6297], ["Ga", 0.5003, 0.9963, 0.6309], ["Ga", 0.6657, 0.3295, 0.6307], ["Ga", 0.8363, 0.663, 0.6292], ["Ga", 0.8352, 0.1633, 0.6311], ["N", 0.1713, 0.6667, 0.6156], ["N", 0.3363, 0.9989, 0.6152], ["N", 0.1667, 0.1628, 0.6147], ["N", 0.3351, 0.4971, 0.6149], ["N", 0.5019, 0.8304, 0.6153], ["N", 0.503, 0.3325, 0.615], ["N", 0.668, 0.6638, 0.6151], ["N", 0.8318, 0.9973, 0.6153], ["N", 0.6683, 0.1637, 0.6165], ["N", 0.834, 0.4945, 0.6155], ["N", 0.0006, 0.8288, 0.6142], ["N", 0.9993, 0.3299, 0.6155], ["Ga", 0.1674, 0.6668, 0.5718], ["Ga", 0.334, 0.9995, 0.5717], ["Ga", 0.1669, 0.1665, 0.5712], ["Ga", 0.3338, 0.5001, 0.5714], ["Ga", 0.5003, 0.8332, 0.5718], ["Ga", 0.501, 0.3336, 0.5713], ["Ga", 0.667, 0.6666, 0.5716], ["Ga", 0.8325, 1.0, 0.5716], ["Ga", 0.667, 0.1662, 0.5724], ["Ga", 0.8332, 0.4989, 0.5719], ["Ga", 0.0001, 0.8323, 0.5711], ["Ga", 0.9994, 0.3327, 0.5718], ["N", 0.0, 0.5, 0.5571], ["N", 0.1667, 0.8333, 0.5571], ["N", 0.0, 0.0, 0.5571], ["N", 0.1667, 0.3333, 0.5571], ["N", 0.3333, 0.6667, 0.5571], ["N", 0.3333, 0.1667, 0.5571], ["N", 0.5, 0.5, 0.5571], ["N", 0.6667, 0.8333, 0.5571], ["N", 0.5, 0.0, 0.5571], ["N", 0.6667, 0.3333, 0.5571], ["N", 0.8333, 0.6667, 0.5571], ["N", 0.8333, 0.1667, 0.5571], ["Ga", 0.0, 0.5, 0.5132], ["Ga", 0.1667, 0.8333, 0.5132], ["Ga", 0.0, 0.0, 0.5132], ["Ga", 0.1667, 0.3333, 0.5132], ["Ga", 0.3333, 0.6667, 0.5132], ["Ga", 0.3333, 0.1667, 0.5132], ["Ga", 0.5, 0.5, 0.5132], ["Ga", 0.6667, 0.8333, 0.5132], ["Ga", 0.5, 0.0, 0.5132], ["Ga", 0.6667, 0.3333, 0.5132], ["Ga", 0.8333, 0.6667, 0.5132], ["Ga", 0.8333, 0.1667, 0.5132], ["N", 0.1667, 0.6667, 0.4988], ["N", 0.3333, 1.0, 0.4988], ["N", 0.1667, 0.1667, 0.4988], ["N", 0.3333, 0.5, 0.4988], ["N", 0.5, 0.8333, 0.4988], ["N", 0.5, 0.3333, 0.4988], ["N", 0.6667, 0.6667, 0.4988], ["N", 0.8333, 1.0, 0.4988], ["N", 0.6667, 0.1667, 0.4988], ["N", 0.8333, 0.5, 0.4988], ["N", 0.0, 0.8333, 0.4988], ["N", 1.0, 0.3333, 0.4988], ["Ga", 0.1667, 0.6667, 0.4549], ["Ga", 0.3333, 1.0, 0.4549], ["Ga", 0.1667, 0.1667, 0.4549], ["Ga", 0.3333, 0.5, 0.4549], ["Ga", 0.5, 0.8333, 0.4549], ["Ga", 0.5, 0.3333, 0.4549], ["Ga", 0.6667, 0.6667, 0.4549], ["Ga", 0.8333, 1.0, 0.4549], ["Ga", 0.6667, 0.1667, 0.4549], ["Ga", 0.8333, 0.5, 0.4549], ["Ga", 0.0, 0.8333, 0.4549], ["Ga", 1.0, 0.3333, 0.4549], ["N", 0.0, 0.5, 0.4405], ["N", 0.1667, 0.8333, 0.4405], ["N", 0.0, 0.0, 0.4405], ["N", 0.1667, 0.3333, 0.4405], ["N", 0.3333, 0.6667, 0.4405], ["N", 0.3333, 0.1667, 0.4405], ["N", 0.5, 0.5, 0.4405], ["N", 0.6667, 0.8333, 0.4405], ["N", 0.5, 0.0, 0.4405], ["N", 0.6667, 0.3333, 0.4405], ["N", 0.8333, 0.6667, 0.4405], ["N", 0.8333, 0.1667, 0.4405], ["Ga", 0.0, 0.5, 0.3966], ["Ga", 0.1667, 0.8333, 0.3966], ["Ga", 0.0, 0.0, 0.3966], ["Ga", 0.1667, 0.3333, 0.3966], ["Ga", 0.3333, 0.6667, 0.3966], ["Ga", 0.3333, 0.1667, 0.3966], ["Ga", 0.5, 0.5, 0.3966], ["Ga", 0.6667, 0.8333, 0.3966], ["Ga", 0.5, 0.0, 0.3966], ["Ga", 0.6667, 0.3333, 0.3966], ["Ga", 0.8333, 0.6667, 0.3966], ["Ga", 0.8333, 0.1667, 0.3966], ["N", 0.1667, 0.6667, 0.3822], ["N", 0.3333, 1.0, 0.3822], ["N", 0.1667, 0.1667, 0.3822], ["N", 0.3333, 0.5, 0.3822], ["N", 0.5, 0.8333, 0.3822], ["N", 0.5, 0.3333, 0.3822], ["N", 0.6667, 0.6667, 0.3822], ["N", 0.8333, 1.0, 0.3822], ["N", 0.6667, 0.1667, 0.3822], ["N", 0.8333, 0.5, 0.3822], ["N", 0.0, 0.8333, 0.3822], ["N", 1.0, 0.3333, 0.3822], ["H", 0.3333, 1.0, 0.3593], ["H", 0.1667, 0.1667, 0.3593], ["H", 0.3333, 0.5, 0.3593], ["H", 0.5, 0.8333, 0.3593], ["H", 0.6667, 0.6667, 0.3593], ["H", 0.6667, 0.1667, 0.3593], ["H", 0.8333, 0.5, 0.3593], ["H", 0.0, 0.8333, 0.3593], ["H", 1.0, 0.3333, 0.3593], ["Ga", 0.9994, 0.5027, 0.007], ["Ga", 0.1568, 0.8333, 0.0008], ["Ga", 0.0007, 0.0041, 0.9985], ["Ga", 0.1646, 0.3355, 0.9981], ["Ga", 0.3383, 0.6738, 0.9976], ["Ga", 0.333, 0.172, 0.9961], ["Ga", 0.4949, 0.5013, 0.9999], ["Ga", 0.6674, 0.8363, 0.0083], ["Ga", 0.4988, 0.0068, 0.9997], ["Ga", 0.6653, 0.3399, 0.9985], ["Ga", 0.8318, 0.6759, 0.0017], ["Ga", 0.8226, 0.1591, 0.9987], ["N", 0.168, 0.6693, 0.0144], ["N", 0.3281, 0.002, 0.0132], ["N", 0.1674, 0.1709, 0.0134], ["N", 0.329, 0.5038, 0.0136], ["N", 0.502, 0.8411, 0.0152], ["N", 0.4988, 0.3361, 0.0141], ["N", 0.6605, 0.6659, 0.0162], ["N", 0.8355, 0.0024, 0.0158], ["N", 0.666, 0.1741, 0.014], ["N", 0.8332, 0.5065, 0.0141], ["N", 0.9962, 0.8385, 0.0159], ["N", 0.9935, 0.3306, 0.013], ["Ga", 0.1689, 0.6688, 0.0586], ["Ga", 0.3327, 0.0016, 0.0573], ["Ga", 0.1678, 0.1671, 0.0571], ["Ga", 0.3326, 0.5003, 0.0574], ["Ga", 0.4985, 0.8344, 0.059], ["Ga", 0.499, 0.3327, 0.0575], ["Ga", 0.6652, 0.6648, 0.0596], ["Ga", 0.836, 0.0018, 0.0592], ["Ga", 0.6666, 0.1679, 0.0577], ["Ga", 0.8312, 0.5001, 0.0588], ["Ga", 0.9999, 0.8349, 0.0587], ["Ga", 0.9996, 0.331, 0.0582], ["N", 0.0, 0.5, 0.0727], ["N", 0.1667, 0.8333, 0.0727], ["N", 0.0, 0.0, 0.0727], ["N", 0.1667, 0.3333, 0.0727], ["N", 0.3333, 0.6667, 0.0727], ["N", 0.3333, 0.1667, 0.0727], ["N", 0.5, 0.5, 0.0727], ["N", 0.6667, 0.8333, 0.0727], ["N", 0.5, 0.0, 0.0727], ["N", 0.6667, 0.3333, 0.0727], ["N", 0.8333, 0.6667, 0.0727], ["N", 0.8333, 0.1667, 0.0727], ["Ga", 0.0, 0.5, 0.1166], ["Ga", 0.1667, 0.8333, 0.1166], ["Ga", 0.0, 0.0, 0.1166], ["Ga", 0.1667, 0.3333, 0.1166], ["Ga", 0.3333, 0.6667, 0.1166], ["Ga", 0.3333, 0.1667, 0.1166], ["Ga", 0.5, 0.5, 0.1166], ["Ga", 0.6667, 0.8333, 0.1166], ["Ga", 0.5, 0.0, 0.1166], ["Ga", 0.6667, 0.3333, 0.1166], ["Ga", 0.8333, 0.6667, 0.1166], ["Ga", 0.8333, 0.1667, 0.1166], ["N", 0.1667, 0.6667, 0.131], ["N", 0.3333, 1.0, 0.131], ["N", 0.1667, 0.1667, 0.131], ["N", 0.3333, 0.5, 0.131], ["N", 0.5, 0.8333, 0.131], ["N", 0.5, 0.3333, 0.131], ["N", 0.6667, 0.6667, 0.131], ["N", 0.8333, 1.0, 0.131], ["N", 0.6667, 0.1667, 0.131], ["N", 0.8333, 0.5, 0.131], ["N", 0.0, 0.8333, 0.131], ["N", 1.0, 0.3333, 0.131], ["Ga", 0.1667, 0.6667, 0.1749], ["Ga", 0.3333, 1.0, 0.1749], ["Ga", 0.1667, 0.1667, 0.1749], ["Ga", 0.3333, 0.5, 0.1749], ["Ga", 0.5, 0.8333, 0.1749], ["Ga", 0.5, 0.3333, 0.1749], ["Ga", 0.6667, 0.6667, 0.1749], ["Ga", 0.8333, 1.0, 0.1749], ["Ga", 0.6667, 0.1667, 0.1749], ["Ga", 0.8333, 0.5, 0.1749], ["Ga", 0.0, 0.8333, 0.1749], ["Ga", 1.0, 0.3333, 0.1749], ["N", 0.0, 0.5, 0.1892], ["N", 0.1667, 0.8333, 0.1892], ["N", 0.0, 0.0, 0.1892], ["N", 0.1667, 0.3333, 0.1892], ["N", 0.3333, 0.6667, 0.1892], ["N", 0.3333, 0.1667, 0.1892], ["N", 0.5, 0.5, 0.1892], ["N", 0.6667, 0.8333, 0.1892], ["N", 0.5, 0.0, 0.1892], ["N", 0.6667, 0.3333, 0.1892], ["N", 0.8333, 0.6667, 0.1892], ["N", 0.8333, 0.1667, 0.1892], ["Ga", 0.0, 0.5, 0.2332], ["Ga", 0.1667, 0.8333, 0.2332], ["Ga", 0.0, 0.0, 0.2332], ["Ga", 0.1667, 0.3333, 0.2332], ["Ga", 0.3333, 0.6667, 0.2332], ["Ga", 0.3333, 0.1667, 0.2332], ["Ga", 0.5, 0.5, 0.2332], ["Ga", 0.6667, 0.8333, 0.2332], ["Ga", 0.5, 0.0, 0.2332], ["Ga", 0.6667, 0.3333, 0.2332], ["Ga", 0.8333, 0.6667, 0.2332], ["Ga", 0.8333, 0.1667, 0.2332], ["N", 0.1667, 0.6667, 0.2475], ["N", 0.3333, 1.0, 0.2475], ["N", 0.1667, 0.1667, 0.2475], ["N", 0.3333, 0.5, 0.2475], ["N", 0.5, 0.8333, 0.2475], ["N", 0.5, 0.3333, 0.2475], ["N", 0.6667, 0.6667, 0.2475], ["N", 0.8333, 1.0, 0.2475], ["N", 0.6667, 0.1667, 0.2475], ["N", 0.8333, 0.5, 0.2475], ["N", 0.0, 0.8333, 0.2475], ["N", 1.0, 0.3333, 0.2475], ["H", 0.3333, 1.0, 0.2704], ["H", 0.1667, 0.1667, 0.2704], ["H", 0.3333, 0.5, 0.2704], ["H", 0.5, 0.8333, 0.2704], ["H", 0.6667, 0.6667, 0.2704], ["H", 0.6667, 0.1667, 0.2704], ["H", 0.8333, 0.5, 0.2704], ["H", 0.0, 0.8333, 0.2704], ["H", 1.0, 0.3333, 0.2704], ["O", 0.7051, 0.6275, 0.7777], ["Hf", 0.0343, 0.359, 0.825], ["Hf", 0.7309, 0.1846, 0.8601], ["O", 0.5072, 0.3817, 0.9096], ["Y", 0.5092, 0.8826, 0.8134], ["O", 0.5189, 0.7286, 0.7815], ["O", 0.3487, 0.3302, 0.7185], ["O", 0.9244, 0.5958, 0.7905], ["O", 0.8125, 0.8129, 0.721], ["Y", 0.9681, 0.1481, 0.9281], ["O", 0.7259, 0.6599, 0.8372], ["O", 0.7107, 0.9722, 0.8427], ["O", 0.653, 0.3126, 0.6728], ["O", 0.6797, 0.6531, 0.8977], ["Y", 0.1003, 0.0668, 0.8676], ["Hf", 0.3215, 0.3595, 0.9296], ["O", 0.0208, 0.7062, 0.844], ["Hf", 0.4843, 0.2765, 0.7017], ["O", 0.1663, 0.5137, 0.8528], ["O", 0.1212, 0.8612, 0.7952], ["O", 0.1797, 0.3395, 0.6692], ["Hf", 0.5323, 0.5651, 0.8057], ["O", 0.2946, 0.1052, 0.8452], ["Hf", 0.8795, 0.0495, 0.8112], ["O", 0.8189, 0.2187, 0.8127], ["O", 0.4598, 0.0014, 0.9042], ["O", 0.7927, 0.0999, 0.96], ["O", 0.0394, 0.2212, 0.7911], ["O", 0.7078, 0.995, 0.7816], ["Hf", 0.4436, 0.1948, 0.813], ["O", 0.3374, 0.7599, 0.7255], ["Y", 0.6404, 0.4678, 0.8679], ["O", 0.9864, 0.9832, 0.6683], ["O", 0.3397, 0.5046, 0.9016], ["O", 0.7769, 0.1321, 0.8999], ["O", 0.5533, 0.809, 0.8902], ["Hf", 0.5028, 0.8313, 0.6972], ["O", 0.4958, 0.6691, 0.8394], ["O", 0.6457, 0.4708, 0.7228], ["O", 0.2995, 0.1432, 0.7807], ["O", 0.3526, 0.2008, 0.9553], ["Hf", 0.6768, 0.5416, 0.935], ["Hf", 0.7765, 0.4859, 0.7577], ["O", 0.4972, 0.0234, 0.9592], ["Hf", 0.7229, 0.8132, 0.8683], ["O", 0.2064, 0.4684, 0.7306], ["Hf", 0.3219, 0.4729, 0.6944], ["Y", 0.527, 0.2045, 0.9267], ["O", 0.6434, 0.2817, 0.8811], ["O", 0.8705, 0.8961, 0.7827], ["O", 0.4962, 0.3893, 0.8288], ["O", 0.5036, 0.4938, 0.6715], ["Y", 0.6206, 0.9622, 0.9263], ["O", 0.2375, 0.7147, 0.896], ["Hf", 0.6965, 0.8258, 0.7548], ["Hf", 0.6861, 0.1725, 0.7767], ["O", 0.3549, 0.6563, 0.6714], ["Y", 0.0164, 0.5779, 0.8802], ["O", 0.1614, 0.8421, 0.6702], ["Hf", 0.2793, 0.957, 0.7617], ["Hf", 0.3166, 0.616, 0.761], ["O", 0.8461, 0.1595, 0.6738], ["Hf", 0.6813, 0.6412, 0.6961], ["Y", 0.122, 0.6837, 0.7034], ["O", 0.1126, 0.8045, 0.961], ["O", 0.0144, 0.5074, 0.6706], ["O", 0.3671, 0.7251, 0.9591], ["O", 0.1494, 0.9201, 0.8977], ["O", 0.3848, 0.103, 0.7257], ["O", 0.8011, 0.6968, 0.9623], ["O", 0.035, 0.1043, 0.7234], ["O", 0.4986, 0.9685, 0.6712], ["O", 0.9934, 0.0026, 0.958], ["Hf", 0.8998, 0.7564, 0.8079], ["O", 0.6465, 0.3261, 0.7903], ["O", 0.3456, 0.1739, 0.6692], ["Y", 0.8434, 0.3483, 0.6956], ["O", 0.3146, 0.7822, 0.8384], ["O", 0.1554, 0.3311, 0.9571], ["O", 0.301, 0.7858, 0.7796], ["O", 0.4976, 0.5085, 0.959], ["Y", 0.9708, 0.8321, 0.9281], ["Y", 0.1672, 0.014, 0.6965], ["O", 0.3579, 0.4626, 0.7811], ["O", 0.9286, 0.5387, 0.7279], ["O", 0.0056, 0.1898, 0.8478], ["O", 0.8212, 0.6485, 0.6696], ["O", 0.5329, 0.086, 0.8377], ["O", 0.7445, 0.2825, 0.7404], ["O", 0.8809, 0.9412, 0.8987], ["O", 0.1415, 0.521, 0.7917], ["O", 0.5213, 0.6648, 0.723], ["O", 0.6774, 0.3732, 0.9576], ["Hf", 0.3551, 0.6447, 0.8738], ["O", 0.8972, 0.3821, 0.8552], ["Y", 0.198, 0.2606, 0.7569], ["Y", 0.3172, 0.941, 0.8671], ["Y", 0.2923, 0.8421, 0.9361], ["O", 0.4816, 0.0487, 0.7824], ["O", 0.8606, 0.5814, 0.9105], ["O", 0.9214, 0.9162, 0.8386], ["O", 0.6695, 0.8185, 0.672], ["Hf", 0.8673, 0.0107, 0.6975], ["Hf", 0.1367, 0.6912, 0.809], ["O", 0.1362, 0.8609, 0.7311], ["O", 0.6813, 0.9566, 0.7236], ["O", 0.168, 0.2085, 0.9055]]}, "definitions": "The barrier for holes is the channel's valence edge less the insulator's, and that for electrons is the insulator's conduction edge less the channel's. By our own rule, the glass's valence edge passes over one filled level for every 20 anions, which in oxides usually puts it 0.2 to 0.7 eV under the highest, and with nitrogen can put it further. Its conduction edge passes over up to as many empty levels that are spread over fewer than ten atoms.", "run_times": ["r²SCAN and HSE06 on the channel's crystal (4 atoms): 11 s on 16 vCPUs (Intel Xeon).", "melt, quench and vibrations of the glass with PET-MAD, 6 runs (98 atoms): 840 to 2,574 s each on 4 vCPUs (AMD EPYC, Intel Xeon).", "r²SCAN relaxation of the glass in the DFT code, 6 runs (98 atoms): 110 to 1,325 s each on 16 vCPUs (AMD EPYC, Intel Xeon).", "levels of the glass in the DFT code, once with HSE06 and twice with dielectric-dependent PBE0, 6 runs (98 atoms): 412 to 1,794 s each on 16 vCPUs (AMD EPYC, Intel Xeon).", "melt and quench of the insulator on the channel with PET-MAD, 10 runs (275 atoms): 1,444 to 4,737 s each on 16 vCPUs (AMD EPYC).", "r²SCAN relaxation of the stack in the DFT code, 10 runs (365 atoms): 438 to 1,143 s each on 16 vCPUs (AMD EPYC, Intel Xeon)."]}